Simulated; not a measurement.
{"formula": "C21H21NO", "space_group": "P1", "property": "spin–orbit splittings at the band edges", "method": {"name": "r²SCAN with spin–orbit coupling", "program": "dft", "known_error": "In our tests on 11 semiconductors with no atom heavier than tellurium, r²SCAN's split-off energies were typically 5% under the measured ones (in Carrier and Wei, arXiv:cond-mat/0403409), while its gaps are usually too narrow, and its spin splittings have had only one test against measurement (Sakano et al., arXiv:1205.3005)."}, "notes": ["The bands, and so the gap, were made self-consistent with spin–orbit coupling, with no atom moved.", "Coordinates of k are in the reciprocal axes of the conventional cell.", "The remaining notes are on the crystal's structure and ground state.", "In a crystal of molecules, the gap in r²SCAN+rVV10 was typically 35 to 45% narrower than by G₀W₀ in our tests."], "caution": "The crystal's structure or ground state is in some doubt; see the notes after the results.", "structure": {"cell": {"a": 5.475, "b": 7.866, "c": 9.443, "alpha": 82.49, "beta": 76.65, "gamma": 80.11}, "sites": [["C", "1a", 0, 0, 0], ["C", "1a", 0.0979, 0.46, 0.7825], ["C", "1a", 0.1636, 0.0988, 0.3084], ["C", "1a", 0.1549, 0.4185, 0.3084], ["C", "1a", 0.2035, 0.6699, 0.1122], ["C", "1a", 0.2617, 0.9397, 0.4026], ["C", "1a", 0.2556, 0.9359, 0.952], ["C", "1a", 0.3111, 0.4956, 0.1685], ["C", "1a", 0.3554, 0.7736, 0.008], ["C", "1a", 0.4157, 0.1961, 0.4438], ["C", "1a", 0.4459, 0.0028, 0.4783], ["C", "1a", 0.5305, 0.4086, 0.1017], ["C", "1a", 0.5352, 0.3107, 0.4927], ["C", "1a", 0.6942, 0.259, 0.596], ["C", "1a", 0.7041, 0.5741, 0.6358], ["C", "1a", 0.7964, 0.3968, 0.6515], ["C", "1a", 0.8087, 0.6927, 0.692], ["C", "1a", 0.8484, 0.901, 0.1055], ["C", "1a", 0.9948, 0.3424, 0.7248], ["C", "1a", 0.948, 0.7382, 0.1613], ["C", "1a", 1.0052, 0.6359, 0.7657], ["H", "1a", 0.0849, 0.7292, 0.8097], ["H", "1a", 0.1043, 0.8946, 0.4838], ["H", "1a", 0.1331, 0.5016, 0.3965], ["H", "1a", 0.2409, 0.0922, 0.1912], ["H", "1a", 0.2524, 0.4155, 0.8388], ["H", "1a", 0.4033, -0.0286, 0.5967], ["H", "1a", 0.3542, 0.8335, 0.3363], ["H", "1a", 0.3795, 0.0124, 0.8714], ["H", "1a", 0.4974, 0.4467, 0.4554], ["H", "1a", 0.555, 0.7272, 0.9709], ["H", "1a", 0.6034, 0.2821, 0.1484], ["H", "1a", 0.6441, 0.9466, 0.4412], ["H", "1a", 0.5465, 0.6205, 0.5825], ["H", "1a", 0.6422, 0.4591, -0.0005], ["H", "1a", 0.6495, 0.9498, 0.1436], ["H", "1a", 0.7385, 0.83, 0.6796], ["H", "1a", 0.8223, 0.6639, 0.242], ["H", "1a", 0.9568, 0.122, 0.325], ["H", "1a", 1.0671, 0.2053, 0.7332], ["H", "1a", 0.9199, 0.1261, 0.9566], ["H", "1a", 0.9628, 0.4167, 0.2938], ["O", "1a", 0.7545, 0.1054, 0.6427], ["N", "1a", 0.2481, 0.2432, 0.3573]], "relaxed_in": "r²SCAN+rVV10", "starting_structure": "a measured one from the Crystallography Open Database"}, "values": {"r²SCAN_gap_without_the_coupling_eV": 2.78, "r²SCAN_gap_with_the_coupling_eV": 2.78, "valence_top_at": "zone-boundary point k = (0, 0.5, 0)", "conduction_bottom_at": "near k = (0.46, −0.15, 0.27)", "valence_spin_splitting_meV": 0, "valence_spin_splitting_coefficient_α_eV_Å": "under 0.05", "conduction_spin_splitting_meV": 0, "conduction_spin_splitting_coefficient_α_eV_Å": "under 0.05"}, "ground_state": {"method": "r²SCAN+rVV10", "program": "dft", "energy_above_hull_meV_per_atom": 168, "magnetic_order": "none"}, "notes_on_the_results": {"notes": ["Without the coupling, neither edge is a threefold level that lies clear of the other bands, so no split-off energy is given.", "Spins at the valence edge: the band's two branches lie within 1 meV of each other. Near the zone-boundary point k = (0, 0.5, 0) they have no splitting that is linear in k, or one with a coefficient under 0.05 eV Å.", "Spins at the conduction edge: the band's two branches lie within 1 meV of each other. Near the zone-boundary point k = (0.5, 0, 0.5) they have no splitting that is linear in k, or one with a coefficient under 0.05 eV Å.", "The remaining notes are on the crystal's structure and ground state.", "The crystal's relaxation moved far from the starting structure.", "Its volume ends 9% smaller than in the measured structure from which it began. The calculation leaves out thermal and zero-point expansion."]}, "run_times": {"this_property": ["r²SCAN single point, 2 runs (44 atoms): 7 s (32 k-points) and 16 s (112 k-points) on 16 vCPUs (AMD EPYC).", "r²SCAN single point with band energies, 3 runs (44 atoms, 32 k-points): from 8 s (bands at 15 k-points) to 25 s (bands at 113 k-points) on 16 vCPUs (AMD EPYC), summing to 53 s.", "r²SCAN+SOC single point with band energies (44 atoms, 32 k-points, with a search for the band edges over many further k-points): 61 s on 16 vCPUs (AMD EPYC).", "Together these used 37 vCPU-minutes."]}}